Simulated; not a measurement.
{"series": "A free film of a compound in the phase antipolar orthorhombic (Pbca) with (011) faces, 12 layers of cations thick, at its crystal's own lattice, bare", "what_changes": "the compound", "about": "These values are gathered from the members' own records, and the series may have further members that aren't given here. A pair of members is compared in the methods that have both. The methods disagree on it if two put it in opposite orders, each by more than any stated margin, and it's otherwise too close to tell if one is within that margin. Signs are counted likewise. A percentage is null where the mean size is within the margin. Agreement between methods doesn't show that they're right.", "quantities": [{"quantity": "the mean surface energy of its two faces, in J/m²", "methods_and_checks": ["Single points, in VASP unless another code is named, on r²SCAN+rVV10 structures that the learned potential PET-MAD searched, at 0 K with static nuclei. One-shot HSE06 is HSE06's energy and levels on r²SCAN+rVV10's orbitals, without self-consistency. r²SCAN+rVV10's bare surface energies, as means over Wulff shapes, against 17 measured on oxides, nearly all by calorimetry on powders: 28% off on average (our mark is 25%), and 7 are too large in size; the changes between them are 79% off (mark 50%), and 37 of 49 go the right way. This missed our marks. The measurements disagree too: monoclinic ZrO2 has 3.45 J/m² by its heat of solution (Radha et al., 2009), and 1.93 by that of adsorbing water (Drazin and Castro, 2015). r²SCAN+rVV10's shifts of the outer atoms, against 18 from diffraction on TiO2, Al2O3, MgO and ZnO: 64% off on average (our mark is 40%), and 12 are too large in size; 16 of 18 have the right sign. This missed our marks. A search with twice the effort, from another seed, found a lower form, by over 0.02 J/m², in 0 of 40 bare films that keep their phase. The largest gain was 0.00 J/m², or 0% of their mean surface energy. The records give the forms so found, but a film with no such start may have missed as much."], "members": [{"member": "HfO2", "note": "It was cut through a plane of cations, which left at least one face grooved or stepped, with its outer plane only partly filled. Its layers here are equal groups of cations in order of their heights as cut, and one may span two planes.", "r²SCAN+rVV10": 2.003, "r²SCAN": 1.713, "PBEsol": 1.599, "LDA": 1.861, "one-shot HSE06": 1.537}, {"member": "ZrO2", "note": "It was cut through a plane of cations, which left at least one face grooved or stepped, with its outer plane only partly filled. Its layers here are equal groups of cations in order of their heights as cut, and one may span two planes.", "r²SCAN+rVV10": 1.804, "r²SCAN": 1.539, "PBEsol": 1.447, "LDA": 1.704, "one-shot HSE06": 1.411}, {"member": "Hf0.5Zr0.5O2", "note": "It was cut through a plane of cations, which left at least one face grooved or stepped, with its outer plane only partly filled. Its layers here are equal groups of cations in order of their heights as cut, and one may span two planes.", "r²SCAN+rVV10": 1.898, "r²SCAN": 1.621, "PBEsol": 1.519, "LDA": 1.778, "one-shot HSE06": 1.474}], "agreement": {"margin": 0.02, "all methods": {"on_each_member's_sign": {"agree": 3, "disagree": 0}, "on_each_pair's_order": {"agree": 3, "disagree": 0}}, "r²SCAN against r²SCAN+rVV10": {"on_each_member's_sign": {"agree": 3, "disagree": 0}, "on_each_pair's_order": {"agree": 3, "disagree": 0}, "mean_difference": -0.277, "mean_absolute_difference_as_percent_of_the_mean_size": 14.6, "mean_absolute_difference_in_changes_between_members_as_percent_of_their_mean_size": 12.6}, "PBEsol against r²SCAN+rVV10": {"on_each_member's_sign": {"agree": 3, "disagree": 0}, "on_each_pair's_order": {"agree": 3, "disagree": 0}, "mean_difference": -0.38, "mean_absolute_difference_as_percent_of_the_mean_size": 20.0, "mean_absolute_difference_in_changes_between_members_as_percent_of_their_mean_size": 23.6}, "LDA against r²SCAN+rVV10": {"on_each_member's_sign": {"agree": 3, "disagree": 0}, "on_each_pair's_order": {"agree": 3, "disagree": 0}, "mean_difference": -0.121, "mean_absolute_difference_as_percent_of_the_mean_size": 6.3, "mean_absolute_difference_in_changes_between_members_as_percent_of_their_mean_size": 21.1}, "one-shot HSE06 against r²SCAN+rVV10": {"on_each_member's_sign": {"agree": 3, "disagree": 0}, "on_each_pair's_order": {"agree": 3, "disagree": 0}, "mean_difference": -0.428, "mean_absolute_difference_as_percent_of_the_mean_size": 22.5, "mean_absolute_difference_in_changes_between_members_as_percent_of_their_mean_size": 36.7}}}, {"quantity": "the film's energy over the compound's usual crystal, in meV per cation", "methods_and_checks": ["Single points, in VASP unless another code is named, on r²SCAN+rVV10 structures that the learned potential PET-MAD searched, at 0 K with static nuclei. One-shot HSE06 is HSE06's energy and levels on r²SCAN+rVV10's orbitals, without self-consistency. r²SCAN+rVV10's bare surface energies, as means over Wulff shapes, against 17 measured on oxides, nearly all by calorimetry on powders: 28% off on average (our mark is 25%), and 7 are too large in size; the changes between them are 79% off (mark 50%), and 37 of 49 go the right way. This missed our marks. The measurements disagree too: monoclinic ZrO2 has 3.45 J/m² by its heat of solution (Radha et al., 2009), and 1.93 by that of adsorbing water (Drazin and Castro, 2015). r²SCAN+rVV10's shifts of the outer atoms, against 18 from diffraction on TiO2, Al2O3, MgO and ZnO: 64% off on average (our mark is 40%), and 12 are too large in size; 16 of 18 have the right sign. This missed our marks. A search with twice the effort, from another seed, found a lower form, by over 0.02 J/m², in 0 of 40 bare films that keep their phase. The largest gain was 0.00 J/m², or 0% of their mean surface energy. The records give the forms so found, but a film with no such start may have missed as much."], "members": [{"member": "HfO2", "note": "It was cut through a plane of cations, which left at least one face grooved or stepped, with its outer plane only partly filled. Its layers here are equal groups of cations in order of their heights as cut, and one may span two planes.", "r²SCAN+rVV10": 400.9, "r²SCAN": 366.6, "PBEsol": 343.3, "LDA": 379.2, "one-shot HSE06": 346.2}, {"member": "ZrO2", "note": "It was cut through a plane of cations, which left at least one face grooved or stepped, with its outer plane only partly filled. Its layers here are equal groups of cations in order of their heights as cut, and one may span two planes.", "r²SCAN+rVV10": 366.7, "r²SCAN": 334.6, "PBEsol": 318.4, "LDA": 352.9, "one-shot HSE06": 325.0}, {"member": "Hf0.5Zr0.5O2", "note": "It was cut through a plane of cations, which left at least one face grooved or stepped, with its outer plane only partly filled. Its layers here are equal groups of cations in order of their heights as cut, and one may span two planes.", "r²SCAN+rVV10": 382.0, "r²SCAN": 348.7, "PBEsol": 329.4, "LDA": 364.5, "one-shot HSE06": 334.7}], "agreement": {"margin": 3.0, "all methods": {"on_each_member's_sign": {"agree": 3, "disagree": 0}, "on_each_pair's_order": {"agree": 3, "disagree": 0}}, "r²SCAN against r²SCAN+rVV10": {"on_each_member's_sign": {"agree": 3, "disagree": 0}, "on_each_pair's_order": {"agree": 3, "disagree": 0}, "mean_difference": -33.2, "mean_absolute_difference_as_percent_of_the_mean_size": 8.7, "mean_absolute_difference_in_changes_between_members_as_percent_of_their_mean_size": 6.4}, "PBEsol against r²SCAN+rVV10": {"on_each_member's_sign": {"agree": 3, "disagree": 0}, "on_each_pair's_order": {"agree": 3, "disagree": 0}, "mean_difference": -52.8, "mean_absolute_difference_as_percent_of_the_mean_size": 13.8, "mean_absolute_difference_in_changes_between_members_as_percent_of_their_mean_size": 27.2}, "LDA against r²SCAN+rVV10": {"on_each_member's_sign": {"agree": 3, "disagree": 0}, "on_each_pair's_order": {"agree": 3, "disagree": 0}, "mean_difference": -17.7, "mean_absolute_difference_as_percent_of_the_mean_size": 4.6, "mean_absolute_difference_in_changes_between_members_as_percent_of_their_mean_size": 23.1}, "one-shot HSE06 against r²SCAN+rVV10": {"on_each_member's_sign": {"agree": 3, "disagree": 0}, "on_each_pair's_order": {"agree": 3, "disagree": 0}, "mean_difference": -47.9, "mean_absolute_difference_as_percent_of_the_mean_size": 12.5, "mean_absolute_difference_in_changes_between_members_as_percent_of_their_mean_size": 38.0}}}, {"quantity": "the film's gap, in eV", "methods_and_checks": ["Single points, in VASP unless another code is named, on r²SCAN+rVV10 structures that the learned potential PET-MAD searched, at 0 K with static nuclei. One-shot HSE06 is HSE06's energy and levels on r²SCAN+rVV10's orbitals, without self-consistency. The crystals' ionisation energies in HSE06, one-shot or self-consistent, against 9 from photoemission on oxides and GaN: 7% off on average (our mark is 10%), and 3 are too large in size; the changes between them are 71% off (mark 50%), and 24 of 27 go the right way. This missed our marks. A search with twice the effort, from another seed, found a lower form, by over 0.02 J/m², in 0 of 40 bare films that keep their phase. The largest gain was 0.00 J/m², or 0% of their mean surface energy. The records give the forms so found, but a film with no such start may have missed as much. One-shot gaps are wider than self-consistent ones by 10% in TiO2, 32% in CeO2, and within 5% of them in our other compounds that had both."], "members": [{"member": "HfO2", "note": "It was cut through a plane of cations, which left at least one face grooved or stepped, with its outer plane only partly filled. Its layers here are equal groups of cations in order of their heights as cut, and one may span two planes.", "r²SCAN+rVV10": 4.21, "one-shot HSE06": 5.43}, {"member": "ZrO2", "note": "It was cut through a plane of cations, which left at least one face grooved or stepped, with its outer plane only partly filled. Its layers here are equal groups of cations in order of their heights as cut, and one may span two planes.", "r²SCAN+rVV10": 3.91, "one-shot HSE06": 5.12}, {"member": "Hf0.5Zr0.5O2", "note": "It was cut through a plane of cations, which left at least one face grooved or stepped, with its outer plane only partly filled. Its layers here are equal groups of cations in order of their heights as cut, and one may span two planes.", "r²SCAN+rVV10": 3.93, "one-shot HSE06": 5.15}], "agreement": {"margin": 0.05, "one-shot HSE06 against r²SCAN+rVV10": {"on_each_member's_sign": {"agree": 3, "disagree": 0}, "on_each_pair's_order": {"agree": 2, "disagree": 0, "too_close_to_tell": 1}, "mean_difference": 1.22, "mean_absolute_difference_as_percent_of_the_mean_size": 30.3, "mean_absolute_difference_in_changes_between_members_as_percent_of_their_mean_size": 3.3}}}, {"quantity": "the crystal's ionisation energy through the film's faces, as their mean, in eV", "methods_and_checks": ["Single points, in VASP unless another code is named, on r²SCAN+rVV10 structures that the learned potential PET-MAD searched, at 0 K with static nuclei. One-shot HSE06 is HSE06's energy and levels on r²SCAN+rVV10's orbitals, without self-consistency. The crystals' ionisation energies in HSE06, one-shot or self-consistent, against 9 from photoemission on oxides and GaN: 7% off on average (our mark is 10%), and 3 are too large in size; the changes between them are 71% off (mark 50%), and 24 of 27 go the right way. This missed our marks. A search with twice the effort, from another seed, found a lower form, by over 0.02 J/m², in 0 of 40 bare films that keep their phase. The largest gain was 0.00 J/m², or 0% of their mean surface energy. The records give the forms so found, but a film with no such start may have missed as much. One-shot gaps are wider than self-consistent ones by 10% in TiO2, 32% in CeO2, and within 5% of them in our other compounds that had both."], "members": [{"member": "HfO2", "note": "It was cut through a plane of cations, which left at least one face grooved or stepped, with its outer plane only partly filled. Its layers here are equal groups of cations in order of their heights as cut, and one may span two planes.", "r²SCAN+rVV10": 7.28, "one-shot HSE06": 8.03}, {"member": "ZrO2", "note": "It was cut through a plane of cations, which left at least one face grooved or stepped, with its outer plane only partly filled. Its layers here are equal groups of cations in order of their heights as cut, and one may span two planes.", "r²SCAN+rVV10": 7.08, "one-shot HSE06": 7.83}, {"member": "Hf0.5Zr0.5O2", "note": "It was cut through a plane of cations, which left at least one face grooved or stepped, with its outer plane only partly filled. Its layers here are equal groups of cations in order of their heights as cut, and one may span two planes.", "r²SCAN+rVV10": 7.16, "one-shot HSE06": 7.91}], "agreement": {"margin": 0.05, "one-shot HSE06 against r²SCAN+rVV10": {"on_each_member's_sign": {"agree": 3, "disagree": 0}, "on_each_pair's_order": {"agree": 3, "disagree": 0}, "mean_difference": 0.75, "mean_absolute_difference_as_percent_of_the_mean_size": 10.5, "mean_absolute_difference_in_changes_between_members_as_percent_of_their_mean_size": 0.0}}}, {"quantity": "the mean surface stress, in N/m", "methods_and_checks": ["Single points, in VASP unless another code is named, on r²SCAN+rVV10 structures that the learned potential PET-MAD searched, at 0 K with static nuclei. One-shot HSE06 is HSE06's energy and levels on r²SCAN+rVV10's orbitals, without self-consistency. It hasn't been checked against measurements. A search with twice the effort, from another seed, found a lower form, by over 0.02 J/m², in 0 of 40 bare films that keep their phase. The largest gain was 0.00 J/m², or 0% of their mean surface energy. The records give the forms so found, but a film with no such start may have missed as much."], "members": [{"member": "HfO2", "note": "It was cut through a plane of cations, which left at least one face grooved or stepped, with its outer plane only partly filled. Its layers here are equal groups of cations in order of their heights as cut, and one may span two planes.", "r²SCAN+rVV10": 1.76}, {"member": "ZrO2", "note": "It was cut through a plane of cations, which left at least one face grooved or stepped, with its outer plane only partly filled. Its layers here are equal groups of cations in order of their heights as cut, and one may span two planes.", "r²SCAN+rVV10": 1.59}, {"member": "Hf0.5Zr0.5O2", "note": "It was cut through a plane of cations, which left at least one face grooved or stepped, with its outer plane only partly filled. Its layers here are equal groups of cations in order of their heights as cut, and one may span two planes.", "r²SCAN+rVV10": 1.61}]}]}